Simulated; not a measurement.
{"formula": "ThOsSi3", "space_group": "I4mm", "property": "orbital make-up of the electronic states", "method": {"name": "r²SCAN, with Löwdin's projections of the states", "program": "our DFT code", "known_error": "In our tests on 61 crystals, our DFT code and VASP agreed within 0.05 eV on a centre and 1 point on a share nine times in ten, but another choice of orbitals often changes a share by 10 to 60% of itself, and typically moves a centre by 0.1 eV, or by 0.3 for an early metal's d and 0.7 for a metal's p."}, "notes": ["Our DFT code projects the states on free atoms' orbitals, made orthogonal by Löwdin's method, and our own script averages over energy, so counts and shares are approximate.", "A shell's centre is the mean energy of the middle 80% of its filled states, over all its element's atoms, and its marks are the means around their 10% and 90% points. Its count includes its share of the bonds, so a formally empty shell has one too.", "Energies are from the Fermi level, and states are counted down to −12 eV, or −17 for Th 6d and Si 3p. A shell may have gaps between its marks, so its centre is a mean and needn't be a level. Weight in a distant band can pull a mark far out, and the centre too.", "Densities of states are of both spins, and are converged to about 5%, except beside narrow peaks and in dips. Those at the Fermi level are averaged over about 0.1 eV, so beside a steep edge they take in its tail.", "The rest of the states lies in shells that aren't named, such as most elements' outer s, or in no orbital, as between the atoms. Most metals' empty p shells aren't projected on, so their neighbours' counts and shares take in part of that weight.", "The d shell of Th is wide enough to take in part of the neighbours' states, so its weight in the filled states and at the Fermi level can be too high.", "The f shell of Th is empty in the free atom, so its count is mixed in from other states, and its weight in the filled states and at the Fermi level depends much on the projection.", "These states are calculated without spin–orbit coupling, which would split Os 5d, Th 5f and Th 6d."], "values": {"filled_shells": {"Th 6d": {"electrons_per_atom": 2.7, "centre_eV": -3.69, "lower_mark_eV": -8.9, "upper_mark_eV": -1.0}, "Th 5f": {"electrons_per_atom": 0.6, "centre_eV": -2.05, "lower_mark_eV": -5.9, "upper_mark_eV": -0.3}, "Os 5d": {"electrons_per_atom": 7.3, "centre_eV": -3.23, "lower_mark_eV": -5.9, "upper_mark_eV": -1.3}, "Si 3p": {"electrons_per_atom": 2.6, "centre_eV": -4.05, "lower_mark_eV": -8.4, "upper_mark_eV": -1.3}}, "states_at_the_fermi_level_per_eV_per_atom": 0.29, "mean_states_per_eV_per_atom_in_ranges_from_the_fermi_level": {"−1.5 to 0 eV": 0.38, "−0.3 to 0 eV": 0.28, "0 to 0.3 eV": 0.37, "0 to 1.5 eV": 0.42}, "shares_at_the_fermi_level_percent": {"Si 3p": 31, "Os 5d": 24, "Th 5f": 16, "Th 6d": 15, "the rest": 14}, "states_at_the_fermi_level_per_eV_per_atom_of_its_element": {"Th 6d": 0.22, "Th 5f": 0.24, "Os 5d": 0.35, "Si 3p": 0.15}}, "structure": {"cell": {"a": 4.241, "c": 9.961}, "sites": [["Th", "2a", 0, 0, 0], ["Os", "2a", 0, 0, 0.3388], ["Si", "2a", 0, 0, 0.575], ["Si", "4b", 0, 0.5, 0.2311]], "relaxed_in": "r²SCAN", "starting_structure": "a calculated one from the Materials Project"}, "ground_state": {"method": "r²SCAN", "program": "our DFT code", "energy_above_hull_meV_per_atom": 0, "magnetic_order": "none"}, "notes_on_the_results": {"notes": ["Within 1.5 eV of the Fermi level the density of states, per eV and atom and averaged over about 0.1 eV, is highest (0.74) at the lower end of that range. Within 1.5 eV of the Fermi level it is lowest (0.28) at −0.10 eV."]}, "run_times": {"this_property": ["Our DFT code, r²SCAN single point with density of states (5 atoms, 9×9×9 k-mesh, 17×17×17 k-mesh for the density of states): 29 s on 4 vCPUs (AMD EPYC)."]}}